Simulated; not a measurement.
{"material": "TaSn₂ on AlN(10-10)", "family": "contacts to nitride semiconductors", "design": {"semiconductor": "AlN", "face": "(10-10)", "contact": "TaSn2"}, "name": "TaSn₂ on AlN(10-10)", "semiconductor": "AlN", "semiconductor_face": "(10-10)", "contact": "TaSn2", "contact_structure": "relaxed from COD 1527604", "contact_space_group": "Fddd", "spin": "none, so any magnetic order is left out", "terminating_element": null, "segregated_element": null, "method": "Periodic cells of alternating semiconductor and contact, each with two interfaces and its own orientation of the contact, which takes the strain. The learned potential PET-MAD chose each cell's endings and arrangement. Our DFT code then relaxed all but the semiconductor's middle in r²SCAN (PAW, 480 eV). A barrier joins r²SCAN's Fermi level to the bulk's HSE06 band edges through the electrostatic potential in that middle, with spin–orbit coupling in the valence edge. It and the interface energy are means of the cell's two interfaces. The interface energy is against the bulk semiconductor and the strained contact, whose strain energy is the learned potential's, at the chemical potentials given, which are in the middle of any range that is left free, and against the pure element for any added atoms. That with no reservoir has each cell at the potentials that favour it least, of those that the two crystals allow. A relaxation has settled once its forces are under 0.12 eV/Å and the next step promises under 0.03 eV, or once they are under 0.35 eV/Å and two steps have gained under 0.03 eV.", "check_against_measurements": {"summary": "This method failed its comparison with measurements on such contacts. Against published electron barriers of 13 contacts on GaN and AlN, it was 1.16 eV off (root mean square), though studies of n-type and p-type layers differ by more than that among themselves. Within one study, the difference between two contacts was 1.00 eV off, which is worse than the 0.42 eV of predicting none. AlGaN₂, BN, most compounds and interface energies are unchecked. That comparison came before the search was made to favour stoichiometric faces, and a rerun of most of its cases was still worse than predicting none. The calculated gaps of GaN and AlN are 3.15 and 5.61 eV, against a measured 3.43 (Liu et al., MRS Proceedings) and 6.02 (Physical Review B 82, 075208, 2010). So these values are this method's, and aren't known to be a real contact's.", "properties": {}}, "notes": ["with one cell, the barrier is that of the arrangement found, and another search could give a different one", "every interface is clean and at 0 K; the search lets the outer 3 to 4 Å of each crystal mix, which for a reactive metal can take up most or all of the contact, as that may be only 11 Å thick", "the search is short and can miss the lowest arrangement, and the barriers have no image lowering or band bending", "the k-mesh is shifted to leave out the zone's centre, so states at a band's very edge aren't sampled; a negative barrier means that the Fermi level lies in the band, and its size is rough", "VASP supplied the band edges' small steps from the k-mesh to the true extrema, and the spin–orbit shift", "in choosing the cells, any more or less N than a stoichiometric face has was priced at whichever end of the semiconductor's range of chemical potentials favours it least"], "electron_barrier_eV": 2.49, "hole_barrier_eV": 3.12, "hse06_band_gap_eV": 5.61, "interface_energy_J_per_m2": 2.1, "interface_energy_with_no_reservoir_J_per_m2": 2.1, "values_are": "means over the cells", "cells_without_a_result": 0, "barrier_standard_error_eV": 0.27, "barrier_standard_error_is": "from the 0.27 eV by which such a contact's cells usually scatter", "chemical_potentials_against_the_elements_eV": {"Al": -1.63, "N": -1.63, "Ta": -0.11, "Sn": -0.06}, "cells": [{"contact_face": "(011)", "contact_strains_percent": [4.9, -4.0], "area_angstrom2": 61.8, "formula": "Al72N72Sn24Ta12", "electron_barrier_eV": 2.49, "hole_barrier_eV": 3.12, "interface_energy_J_per_m2": 2.1, "k_mesh": [4, 4, 1], "largest_force_eV_per_angstrom": 0.026, "relaxation_settled": true, "thickest_mixed_layer_angstrom": 0.0, "contact_atoms": 36, "contact_atoms_over_3.6_angstrom_from_the_semiconductors": 24, "structure_from_the_learned_potential": {"lattice_angstrom": [[3.106, 4.974, 0.0], [-9.318, 4.974, 0.0], [-2.696, 0.182, 37.88]], "species": ["Sn", "Sn", "Ta", "Ta", "Sn", "Sn", "Sn", "Sn", "Sn", "Sn", "Ta", "Ta", "N", "N", "N", "Al", "Al", "N", "Al", "Al", "N", "Al", "Al", "Al", "Al", "N", "N", "N", "N", "N", "N", "Al", "N", "Al", "Al", "Al", "N", "N", "N", "N", "Al", "Al", "Al", "Al", "Al", "N", "Al", "N", "Al", "N", "Al", "N", "Al", "N", "Al", "N", "Al", "N", "Al", "N", "Al", "N", "Al", "N", "Al", "N", "Al", "N", "Al", "N", "Al", "N", "Al", "N", "Al", "N", "Al", "N", "Al", "N", "Al", "N", "Al", "N", "Al", "N", "Al", "N", "Al", "N", "Al", "N", "Al", "N", "Al", "N", "Al", "N", "Al", "N", "Al", "N", "Al", "N", "Al", "N", "Al", "N", "Al", "N", "Al", "N", "Al", "N", "Al", "N", "Al", "N", "Al", "N", "Al", "N", "Al", "N", "Al", "Al", "Al", "Al", "N", "N", "N", "N", "Al", "Al", "Al", "N", "Al", "N", "N", "N", "N", "N", "Al", "N", "Al", "Al", "Al", "N", "Al", "N", "Al", "Al", "Al", "N", "N", "N", "Ta", "Ta", "Sn", "Sn", "Sn", "Sn", "Sn", "Sn", "Ta", "Ta", "Sn", "Sn", "Sn", "Sn", "Ta", "Ta", "Sn", "Sn", "Sn", "Sn", "Ta", "Ta", "Sn", "Sn"], "cartesian_positions_angstrom": [[-1.489, 6.197, -16.271], [-8.623, 4.768, -16.101], [-3.794, 3.984, -15.636], [1.607, 2.761, -15.622], [-5.112, 6.428, -15.362], [-1.221, 2.608, -15.211], [0.997, 4.882, -13.82], [-6.129, 3.356, -13.631], [-2.357, 5.3, -13.625], [-7.852, 5.923, -13.449], [-5.977, 8.257, -13.35], [-3.378, 2.382, -13.336], [-3.16, 2.983, -11.328], [-6.179, 8.123, -11.283], [-3.092, 8.136, -11.202], [-3.107, 4.879, -11.133], [-0.008, 4.89, -11.124], [-0.008, 3.08, -11.145], [0.007, 0.088, -11.132], [-6.238, 4.989, -11.069], [-4.643, 5.596, -10.353], [-4.632, 7.502, -10.358], [-1.54, 2.48, -10.356], [1.541, 2.556, -10.337], [-1.595, 7.43, -10.334], [1.54, 5.569, -10.303], [-1.575, 5.535, -10.294], [-7.757, 5.632, -10.256], [-4.656, 3.082, -8.558], [-4.66, 8.058, -8.553], [-1.58, 3.065, -8.543], [-4.655, 4.98, -8.496], [1.572, 3.096, -8.524], [1.553, 4.983, -8.482], [-1.557, 4.954, -8.48], [-7.767, 4.986, -8.468], [-3.11, 5.575, -7.626], [-6.201, 5.572, -7.623], [-0.01, 5.563, -7.618], [-0.001, 0.607, -7.615], [0.0, 2.506, -7.633], [-3.107, 7.473, -7.629], [-6.208, 7.474, -7.62], [-3.114, 2.486, -7.621], [-3.107, 4.986, -5.816], [-3.109, 3.088, -5.84], [-0.0, 4.982, -5.812], [-0.001, 3.087, -5.841], [-6.209, 4.985, -5.813], [-3.106, 8.061, -5.844], [-0.001, 0.014, -5.812], [-6.208, 8.062, -5.837], [-4.659, 2.501, -4.931], [-1.553, 5.576, -4.931], [-1.553, 2.501, -4.931], [1.553, 5.576, -4.931], [-4.659, 7.475, -4.931], [-4.659, 5.576, -4.931], [1.553, 2.501, -4.931], [-7.765, 5.576, -4.931], [-1.553, 4.988, -3.138], [-1.553, 3.089, -3.138], [1.553, 4.988, -3.138], [1.553, 3.089, -3.138], [-4.659, 4.988, -3.138], [-4.659, 3.089, -3.138], [-7.765, 4.988, -3.138], [-4.659, 8.062, -3.138], [-3.106, 2.501, -2.242], [0.0, 5.576, -2.242], [0.0, 2.501, -2.242], [0.0, 0.602, -2.242], [-3.106, 7.475, -2.242], [-3.106, 5.576, -2.242], [-6.212, 7.475, -2.242], [-6.212, 5.576, -2.242], [0.0, 4.988, -0.448], [0.0, 3.089, -0.448], [0.0, 0.014, -0.448], [-6.212, 8.062, -0.448], [-3.106, 4.988, -0.448], [-3.106, 3.089, -0.448], [-6.212, 4.988, -0.448], [-3.106, 8.062, -0.448], [-1.553, 2.501, 0.448], [1.553, 5.576, 0.448], [1.553, 2.501, 0.448], [-7.765, 5.576, 0.448], [-4.659, 2.501, 0.448], [-1.553, 5.576, 0.448], [-4.659, 7.475, 0.448], [-4.659, 5.576, 0.448], [1.553, 4.988, 2.242], [1.553, 3.089, 2.242], [-7.765, 4.988, 2.242], [-4.659, 8.062, 2.242], [-1.553, 4.988, 2.242], [-1.553, 3.089, 2.242], [-4.659, 4.988, 2.242], [-4.659, 3.089, 2.242], [0.0, 2.501, 3.138], [0.0, 0.602, 3.138], [-6.212, 7.475, 3.138], [-6.212, 5.576, 3.138], [-3.106, 2.501, 3.138], [0.0, 5.576, 3.138], [-3.106, 7.475, 3.138], [-3.106, 5.576, 3.138], [0.0, 0.014, 4.931], [-6.212, 8.062, 4.931], [-6.212, 4.988, 4.931], [-3.106, 8.062, 4.931], [0.0, 4.988, 4.931], [0.0, 3.089, 4.931], [-3.106, 4.988, 4.931], [-3.106, 3.089, 4.931], [1.555, 2.5, 5.818], [-7.767, 5.576, 5.845], [-4.662, 7.475, 5.814], [-4.662, 5.577, 5.833], [-1.552, 2.502, 5.816], [1.556, 5.575, 5.841], [-4.659, 2.494, 5.808], [-1.551, 5.572, 5.842], [-4.664, 4.973, 7.608], [1.559, 4.988, 7.625], [-7.772, 4.99, 7.63], [-1.54, 4.993, 7.635], [-4.667, 3.077, 7.612], [-1.545, 3.095, 7.621], [-4.67, 8.065, 7.624], [1.566, 3.085, 7.629], [-3.116, 7.441, 8.461], [-3.104, 2.496, 8.474], [0.004, 2.509, 8.49], [-3.126, 5.556, 8.519], [-6.207, 7.466, 8.506], [-6.208, 5.57, 8.54], [0.03, 5.583, 8.544], [-0.007, 0.6, 8.569], [-3.137, 8.019, 10.268], [0.037, 3.152, 10.283], [-6.23, 4.928, 10.301], [-3.126, 3.099, 10.283], [-3.084, 4.987, 10.325], [-6.219, 9.958, 10.365], [0.024, 5.054, 10.378], [-6.21, 8.054, 10.377], [-1.56, 7.384, 11.082], [-1.551, 5.569, 11.137], [-7.787, 7.396, 11.123], [-1.545, 2.647, 11.118], [-4.643, 7.385, 11.158], [-7.755, 5.538, 11.192], [-4.694, 5.498, 11.269], [1.613, 5.71, 11.36], [-4.796, 5.156, 13.326], [-1.17, 1.098, 13.408], [-7.754, 5.016, 13.421], [-2.885, 7.487, 13.518], [0.915, 3.242, 13.585], [-2.422, 3.588, 13.746], [-0.23, 5.837, 15.233], [-5.673, 6.947, 15.316], [-3.066, 5.642, 15.631], [2.343, 4.42, 15.675], [-5.235, 3.67, 16.143], [0.078, 2.215, 16.206], [-7.706, 4.784, 17.428], [-2.251, 3.562, 17.503], [-1.43, 6.433, 17.86], [-6.847, 7.682, 17.89], [1.068, 5.078, 18.218], [-4.298, 6.344, 18.212], [0.144, 2.235, 19.658], [-5.219, 3.506, 19.684], [-2.722, 2.156, 20.027], [-6.62, 5.879, 19.987], [-1.865, 5.007, 20.363], [-5.768, 8.781, 20.471]]}, "structure_relaxed_in_r2scan": {"lattice_angstrom": [[3.106, 4.974, 0.0], [-9.318, 4.974, 0.0], [-2.634, 0.176, 37.863]], "species": ["Sn", "Sn", "Ta", "Ta", "Sn", "Sn", "Sn", "Sn", "Sn", "Sn", "Ta", "Ta", "N", "N", "N", "Al", "Al", "N", "Al", "Al", "N", "Al", "Al", "Al", "Al", "N", "N", "N", "N", "N", "N", "Al", "N", "Al", "Al", "Al", "N", "N", "N", "N", "Al", "Al", "Al", "Al", "Al", "N", "Al", "N", "Al", "N", "Al", "N", "Al", "N", "Al", "N", "Al", "N", "Al", "N", "Al", "N", "Al", "N", "Al", "N", "Al", "N", "Al", "N", "Al", "N", "Al", "N", "Al", "N", "Al", "N", "Al", "N", "Al", "N", "Al", "N", "Al", "N", "Al", "N", "Al", "N", "Al", "N", "Al", "N", "Al", "N", "Al", "N", "Al", "N", "Al", "N", "Al", "N", "Al", "N", "Al", "N", "Al", "N", "Al", "N", "Al", "N", "Al", "N", "Al", "N", "Al", "N", "Al", "N", "Al", "N", "Al", "Al", "Al", "Al", "N", "N", "N", "N", "Al", "Al", "Al", "N", "Al", "N", "N", "N", "N", "N", "Al", "N", "Al", "Al", "Al", "N", "Al", "N", "Al", "Al", "Al", "N", "N", "N", "Ta", "Ta", "Sn", "Sn", "Sn", "Sn", "Sn", "Sn", "Ta", "Ta", "Sn", "Sn", "Sn", "Sn", "Ta", "Ta", "Sn", "Sn", "Sn", "Sn", "Ta", "Ta", "Sn", "Sn"], "cartesian_positions_angstrom": [[-1.523, 6.256, -16.334], [-8.616, 4.827, -16.098], [-3.771, 3.991, -15.646], [1.619, 2.801, -15.582], [-5.101, 6.42, -15.312], [-1.185, 2.64, -15.137], [0.955, 4.891, -13.866], [-6.097, 3.47, -13.927], [-2.377, 5.396, -13.649], [-7.798, 5.95, -13.424], [-5.966, 8.276, -13.334], [-3.37, 2.361, -13.325], [-3.148, 3.011, -11.31], [-6.194, 8.162, -11.267], [-3.101, 8.136, -11.173], [-3.089, 4.906, -11.152], [0.006, 4.902, -11.137], [-0.007, 3.089, -11.113], [0.016, 0.118, -11.138], [-6.238, 4.985, -11.136], [-4.645, 5.603, -10.364], [-4.631, 7.509, -10.375], [-1.547, 2.495, -10.354], [1.549, 2.563, -10.331], [-1.601, 7.446, -10.351], [1.548, 5.586, -10.287], [-1.561, 5.549, -10.284], [-7.742, 5.643, -10.244], [-4.652, 3.09, -8.545], [-4.668, 8.062, -8.542], [-1.578, 3.076, -8.523], [-4.658, 4.988, -8.53], [1.573, 3.105, -8.504], [1.557, 4.992, -8.491], [-1.553, 4.966, -8.493], [-7.762, 4.991, -8.485], [-3.112, 5.58, -7.629], [-6.198, 5.573, -7.619], [-0.006, 5.57, -7.611], [0.004, 0.612, -7.608], [0.0, 2.511, -7.638], [-3.107, 7.481, -7.642], [-6.207, 7.476, -7.623], [-3.115, 2.495, -7.625], [-3.108, 4.989, -5.83], [-3.109, 3.09, -5.828], [-0.0, 4.984, -5.821], [-0.001, 3.088, -5.83], [-6.208, 4.986, -5.826], [-3.106, 8.06, -5.838], [-0.0, 0.015, -5.822], [-6.209, 8.062, -5.825], [-4.659, 2.501, -4.931], [-1.553, 5.576, -4.931], [-1.553, 2.501, -4.931], [1.553, 5.576, -4.931], [-4.659, 7.475, -4.931], [-4.659, 5.576, -4.931], [1.553, 2.501, -4.931], [-7.765, 5.576, -4.931], [-1.553, 4.988, -3.138], [-1.553, 3.089, -3.138], [1.553, 4.988, -3.138], [1.553, 3.089, -3.138], [-4.659, 4.988, -3.138], [-4.659, 3.089, -3.138], [-7.765, 4.988, -3.138], [-4.659, 8.062, -3.138], [-3.106, 2.501, -2.242], [0.0, 5.576, -2.242], [0.0, 2.501, -2.242], [0.0, 0.602, -2.242], [-3.106, 7.475, -2.242], [-3.106, 5.576, -2.242], [-6.212, 7.475, -2.242], [-6.212, 5.576, -2.242], [0.0, 4.988, -0.448], [0.0, 3.089, -0.448], [0.0, 0.014, -0.448], [-6.212, 8.062, -0.448], [-3.106, 4.988, -0.448], [-3.106, 3.089, -0.448], [-6.212, 4.988, -0.448], [-3.106, 8.062, -0.448], [-1.553, 2.501, 0.448], [1.553, 5.576, 0.448], [1.553, 2.501, 0.448], [-7.765, 5.576, 0.448], [-4.659, 2.501, 0.448], [-1.553, 5.576, 0.448], [-4.659, 7.475, 0.448], [-4.659, 5.576, 0.448], [1.553, 4.988, 2.242], [1.553, 3.089, 2.242], [-7.765, 4.988, 2.242], [-4.659, 8.062, 2.242], [-1.553, 4.988, 2.242], [-1.553, 3.089, 2.242], [-4.659, 4.988, 2.242], [-4.659, 3.089, 2.242], [0.0, 2.501, 3.138], [0.0, 0.602, 3.138], [-6.212, 7.475, 3.138], [-6.212, 5.576, 3.138], [-3.106, 2.501, 3.138], [0.0, 5.576, 3.138], [-3.106, 7.475, 3.138], [-3.106, 5.576, 3.138], [0.0, 0.014, 4.931], [-6.212, 8.062, 4.931], [-6.212, 4.988, 4.931], [-3.106, 8.062, 4.931], [0.0, 4.988, 4.931], [0.0, 3.089, 4.931], [-3.106, 4.988, 4.931], [-3.106, 3.089, 4.931], [1.556, 2.501, 5.83], [-7.766, 5.575, 5.839], [-4.664, 7.476, 5.826], [-4.663, 5.578, 5.824], [-1.552, 2.502, 5.824], [1.557, 5.574, 5.831], [-4.66, 2.495, 5.817], [-1.551, 5.574, 5.83], [-4.669, 4.979, 7.615], [1.562, 4.99, 7.632], [-7.772, 4.994, 7.643], [-1.54, 4.997, 7.639], [-4.671, 3.081, 7.605], [-1.547, 3.097, 7.612], [-4.674, 8.068, 7.62], [1.566, 3.085, 7.628], [-3.121, 7.45, 8.477], [-3.108, 2.5, 8.481], [0.001, 2.509, 8.5], [-3.126, 5.564, 8.497], [-6.207, 7.471, 8.534], [-6.208, 5.574, 8.539], [0.03, 5.588, 8.523], [-0.006, 0.6, 8.564], [-3.143, 8.032, 10.26], [0.03, 3.159, 10.265], [-6.24, 4.937, 10.328], [-3.135, 3.116, 10.264], [-3.087, 5.002, 10.317], [-6.218, 9.968, 10.395], [0.037, 5.062, 10.378], [-6.213, 8.06, 10.378], [-1.565, 7.403, 11.091], [-1.548, 5.589, 11.094], [-7.799, 7.4, 11.128], [-1.556, 2.648, 11.115], [-4.642, 7.41, 11.21], [-7.754, 5.552, 11.203], [-4.682, 5.515, 11.24], [1.603, 5.726, 11.324], [-4.773, 5.225, 13.302], [-1.156, 1.187, 13.422], [-7.771, 5.01, 13.625], [-2.896, 7.54, 13.498], [0.902, 3.261, 13.596], [-2.36, 3.658, 13.787], [-0.254, 5.898, 15.162], [-5.68, 7.043, 15.237], [-3.066, 5.681, 15.593], [2.344, 4.48, 15.635], [-5.255, 3.693, 16.132], [0.1, 2.215, 16.23], [-7.66, 4.797, 17.392], [-2.237, 3.579, 17.504], [-1.381, 6.456, 17.817], [-6.818, 7.726, 17.888], [1.134, 5.126, 18.243], [-4.279, 6.373, 18.184], [0.176, 2.281, 19.647], [-5.209, 3.534, 19.62], [-2.698, 2.212, 20.052], [-6.603, 5.898, 19.952], [-1.811, 5.06, 20.353], [-5.759, 8.834, 20.456]]}}], "run_times": ["structure search with the learned potential PET-MAD (180 atoms): 874 s on 16 vCPUs (AMD EPYC).", "r²SCAN relaxation in our DFT code (180 atoms): 768 s on 16 vCPUs (Intel Xeon).", "r²SCAN single point in our DFT code (180 atoms): 886 s on 16 vCPUs (Intel Xeon)."]}